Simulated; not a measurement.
{"formula": "Mn3Cr3O8", "space_group": "C2/m", "property": "band gap and magnetic moments under pressure", "method": {"name": "r²SCAN+U (U = 1.7 eV on Mn and 1 eV on Cr), from cells of slightly less and more volume with the shape and atoms relaxed, at 0 K", "program": "dft", "known_error": "In our tests of r²SCAN on nine mostly stiff crystals without moments, the gap's dE/d ln V was on average 1.0 eV from the measured one and its dE/dP 7 meV per GPa, though a soft crystal's error per GPa can be many times that, and those tests say nothing of a magnet's slopes."}, "notes": ["The remaining notes are on the crystal's structure and ground state.", "In our tests on oxides, the gap in r²SCAN with a U missed measured ones by 0.5 eV on average, and was about as often too wide as too narrow.", "r²SCAN+U can choose the wrong magnetic order, or give one to a crystal that really has none.", "With a U, an order of the d orbitals can distort a crystal far more than it really does."], "caution": "Some of these results are doubtful; see the notes after them.", "values": {"gap_slope_with_pressure_meV_per_GPa": 2.4, "gap_slope_with_log_volume_eV": -0.43, "least_direct_gap_slope_with_log_volume_eV": -0.53, "log_moment_slope_with_log_volume": 0.21, "hydrostatic_bulk_modulus_GPa": 180}, "structure": {"cell": {"a": 10.342, "b": 5.977, "c": 5.905, "beta": 123.6}, "sites": [["Mn", "2a", 0, 0, 0], ["Mn", "4i", 0.3796, 0, 0.1235], ["Cr", "2c", 0, 0, 0.5], ["Cr", "4f", 0.25, 0.25, 0.5], ["O", "4i", 0.2326, 0, 0.7088], ["O", "4i", 0.2538, 0, 0.2843], ["O", "8j", 0.0177, 0.2195, 0.2602]], "relaxed_in": "r²SCAN+U (U = 1.7 eV on Mn and 1 eV on Cr)", "starting_structure": "a calculated one from the Materials Project"}, "ground_state": {"method": "r²SCAN+U", "program": "dft", "energy_above_hull_meV_per_atom": 10, "band_gap_eV": 0.98, "magnetic_order": "ferrimagnetic"}, "notes_on_the_results": {"notes": ["With 2% less and more volume (steps of 0.02 in ln V), and the shape and atoms relaxed, in the same magnetic order, the pressure changes by +3.75 and −3.44 GPa, which is a bulk modulus of 180 GPa. Each 1% of volume changes a by 0.36%, b by 0.32% and c by 0.32%, and the angles too.", "The r²SCAN+U gap changes by +8 meV when squeezed and by −9 meV when stretched, so dE/d ln V is −0.43 eV and dE/dP is 2.4 meV per GPa.", "The least direct gap changes by +10 meV when squeezed and by −11 meV when stretched, so its dE/d ln V is −0.53 eV and its dE/dP is 2.9 meV per GPa.", "The integral of the spin density's size, which is 1.62 μB per atom, changes by −0.43% when squeezed and by +0.43% when stretched, so d ln m/d ln V is 0.21. The net moment doesn't change.", "A slope of under 1 eV in the volume is within the method's error, so even its sign is unsure.", "The remaining notes are on the crystal's structure and ground state.", "The crystal's relaxation began in space group R-3m with 14 atoms in the primitive cell, and didn't keep that symmetry.", "Against the structure on which the magnetic orders were first compared, the lowest one's relaxation strains the crystal by up to 2.2% and shifts atoms by up to 0.12 Å."]}, "run_times": {"this_property": ["r²SCAN+U relaxation in a fixed cell, 7 runs (14 atoms, 294 k-points, spin-polarised): from 22 s (2 steps) to 87 s (5 steps) on 16 vCPUs, summing to 5.2 min.", "r²SCAN+U single point with band energies, 3 runs (14 atoms, 294 k-points, bands at 78 k-points, spin-polarised): 18 to 20 s each on 16 vCPUs (Intel Xeon), summing to 56 s.", "Together these used 97 vCPU-minutes."]}}